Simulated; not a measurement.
{"formula": "ScHf3", "space_group": "Pmmn", "property": "optical response and colour of a metal", "method": {"name": "r²SCAN", "program": "dft", "known_error": "In our tests on 21 metals, its reflectance near 633 nm missed the measured one by 4 percentage points in the median, but by 19 to 28 in copper, TiN and AuAl₂, and in an earlier test by 38 in VN."}, "notes": ["The spectrum is that of independent particles, without local fields or spin–orbit coupling. The free electrons' damping isn't calculated, but taken as 0.1 eV. The transitions between bands are smeared by 0.1 eV, and their lifetimes, which would smooth peaks and dips, are left out.", "A reflectance is a flat surface's at normal incidence, and the colour is that of its mirror reflection in daylight. They and ε are means over polarisations. The film is free-standing and has that mean ε, and the sunlight is AM1.5G. The sphere is far smaller than the wavelength, and a value for a range is a mean over photon energy. The dip is the lowest clear local minimum from 390 to 750 nm, and its place is only rough.", "The lowest plasmon is taken as the first energy at which ε₁ rises through zero with an ε₂ under 2, or under 5 if that zero is sharp. The strongest peak of energy loss can lie far higher."], "values": {"unscreened_plasma_energy_of_free_electrons_eV": 3.25, "least_unscreened_plasma_energy_over_polarisations_eV": 3.11, "polarisation_of_plasmon_and_onset": "along b", "lowest_plasmon_eV": 7.48, "interband_onset_eV": null, "reflectance_percent": {"450 nm": 53, "550 nm": 57, "633 nm": 49, "650 nm": 48}, "permittivity_at_633_nm": {"ε1": 7.0, "ε2": 21}, "dip_in_reflectance": {"wavelength_nm": 660, "reflectance_percent": 48}, "interband_ε2": {"0.5 eV": 37, "0.75 eV": 35, "1 eV": 40, "1.25 eV": 28, "1.5 eV": 22, "2 eV": 22, "3 eV": 19, "5 eV": 6.0}, "colour_CIELAB": {"L*": 79, "a*": -6, "b*": 1, "C*": 6}, "sunlight_absorbed_by_an_opaque_piece_percent": 44, "daylight_through_a_10_nm_film_percent": 19, "width_of_hyperbolic_range_eV": 0.0, "absorption_of_a_small_sphere_in_water_um2_per_um3": {"400 to 700 nm": 12, "700 to 1350 nm": 5.4}, "mean_interband_ε2_from_800_to_2500_nm": 32}, "structure": {"origin_choice": 2, "cell": {"a": 5.044, "b": 6.436, "c": 5.58}, "sites": [["Sc", "2a", 0.25, 0.25, 0.1633], ["Hf", "2b", 0.25, 0.75, 0.1702], ["Hf", "4e", 0.25, 0.0014, 0.6663]], "relaxed_in": "r²SCAN", "starting_structure": "a calculated one from the Open Quantum Materials Database"}, "ground_state": {"method": "r²SCAN", "program": "dft", "energy_above_hull_meV_per_atom": 10, "magnetic_order": "none"}, "notes_on_the_results": {"notes": ["The free electrons' plasma energy is 3.25 eV (3.1 along a, 3.5 along b and 3.1 along c). The plasmon is given for light polarised along b, where the crystal conducts best. That polarisation's ε₁ first rises through zero at 0.71 eV, but with an ε₂ of 30 that is too damped to count as a plasmon. The lowest zero that is sharp, or has little loss, is the plasmon at 7.48 eV. By axis, the lowest plasmons are: none under 8 eV (a zero at 0.54 eV is too damped) along a, 7.48 eV (a zero at 0.71 eV is too damped) along b and none under 8 eV (a zero at 0.70 eV is too damped) along c.", "For light polarised along b, the ε₂ of the transitions between bands is already over 1 at 0.3 eV, the lowest energy that is looked at, so no onset is given. A clear window, in which it stays under 1 just above the plasmon, is looked for only where the plasmon lies under 5 eV.", "At 633 nm, by axis, ε is 5.2 + 32i along a, 7.8 + 15i along b and 7.9 + 15i along c. Depending on the polarisation, it reflects 59% along a, 44% along b and 43% along c, a contrast of 15 points by the unrounded values.", "Between 0.5 and 5 eV, a small sphere of it in water absorbs with its most prominent peak at 1.84 eV, where its cross-section for each volume is 8.8 μm² per μm³ and ε is 4.2 + 15i for the polarisation that absorbs most. By 5 eV that cross-section has risen further, to 79. The sphere's plasmon needs ε₁ near −3.5 and a small ε₂.", "From 2.05 eV to 2.63 eV, ε₁ is negative for one polarisation and positive for another, and that is the widest of several such stretches. But to count as hyperbolic it has to be larger in size than ε₂ in both, and no such range is 0.05 eV wide. Within that stretch it comes nearest at 2.25 eV, where ε is −11 + 25i along a, 11 + 24i along b and 8.4 + 23i along c."]}, "run_times": {"this_property": ["r²SCAN single point with independent-particle optics (8 atoms, 336 k-points, 168-point k-mesh for the optics, 182 bands, k·p interpolation between the k-points): 3.6 min on 4 vCPUs (Intel Xeon)."]}}